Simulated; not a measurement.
{"formula": "Sn3GeTe4", "space_group": "R3m", "property": "orbital make-up of the electronic states", "method": {"name": "r²SCAN+rVV10, with Löwdin's projections of the states", "program": "our DFT code", "known_error": "In our tests on 61 crystals, our DFT code and VASP agreed within 0.05 eV on a centre and 1 point on a share nine times in ten, but another choice of orbitals often changes a share by 10 to 60% of itself, and typically moves a centre by 0.1 eV, or by 0.3 for an early metal's d and 0.7 for a metal's p."}, "notes": ["Our DFT code projects the states on free atoms' orbitals, made orthogonal by Löwdin's method, and our own script averages over energy, so counts and shares are approximate.", "A shell's centre is the mean energy of the middle 80% of its filled states, over all its element's atoms, and its marks are the means around their 10% and 90% points. Its count includes its share of the bonds, so a formally empty shell has one too.", "Energies are from the valence-band top, and states are counted down to −17 eV. A shell may have gaps between its marks, so its centre is a mean and needn't be a level. Weight in a distant band can pull a mark far out, and the centre too.", "The shares of the highest filled and the lowest empty state are means over any states that are degenerate with them. Those within 0.3 eV can differ, since a flatter band nearby can outweigh that state.", "The rest of the states lies in shells that aren't named, such as most elements' outer s, or in no orbital, as between the atoms.", "These states are calculated without spin–orbit coupling, which would split Sn 5p and Te 5p, and could mix or swap the make-up of the band edges.", "The remaining notes are on the crystal's structure and ground state.", "The ground state's two gaps alone don't show whether spin–orbit coupling has inverted the bands.", "With spin–orbit coupling a gap in r²SCAN+rVV10 is usually too narrow, unless the bands are inverted, so it needn't be nearer the real one than the gap without."], "caution": "The crystal's structure or ground state is in some doubt; see the notes after the results.", "values": {"filled_shells": {"Sn 5s": {"electrons_per_atom": 1.9, "centre_eV": -6.57, "lower_mark_eV": -9.8, "upper_mark_eV": -1.3}, "Sn 5p": {"electrons_per_atom": 2.0, "centre_eV": null, "lower_mark_eV": null, "upper_mark_eV": -1.4}, "Ge 4s": {"electrons_per_atom": 1.9, "centre_eV": -7.8, "lower_mark_eV": -11.3, "upper_mark_eV": -2.0}, "Ge 4p": {"electrons_per_atom": 2.2, "centre_eV": -3.71, "lower_mark_eV": null, "upper_mark_eV": -1.6}, "Te 5s": {"electrons_per_atom": 1.8, "centre_eV": -11.76, "lower_mark_eV": -12.7, "upper_mark_eV": -7.6}, "Te 5p": {"electrons_per_atom": 4.2, "centre_eV": -3.29, "lower_mark_eV": -6.9, "upper_mark_eV": -1.2}}, "shares_within_0.3_eV_of_the_valence_band_top_percent": {"Te 5p": 42, "Sn 5s": 24, "Sn 5p": 19, "Ge 4p": 5, "Te 5s": 5, "Ge 4s": 1, "the rest": 3}, "shares_within_0.3_eV_of_the_conduction_band_bottom_percent": {"Sn 5p": 58, "Ge 4p": 17, "Te 5s": 13, "Te 5p": 6, "Sn 5s": 1, "the rest": 4}, "shares_of_the_highest_filled_state_percent": {"Te 5p": 39, "Sn 5s": 26, "Sn 5p": 16, "Ge 4p": 8, "Te 5s": 7, "the rest": 3}, "shares_of_the_lowest_empty_state_percent": {"Sn 5p": 69, "Te 5s": 23, "Te 5p": 3, "Sn 5s": 2, "the rest": 4}}, "structure": {"cell": {"a": 8.819, "c": 11.111}, "sites": [["Sn", "9b", 0.1669, 0.8331, 0], ["Ge", "3a", 0, 0, 0.6442], ["Te", "3a", 0, 0, 0.1822], ["Te", "9b", 0.1613, 0.8387, 0.518]], "relaxed_in": "r²SCAN+rVV10", "starting_structure": "an ordered model of a disordered alloy, made by putting other elements into a structure from the Materials Project or the Crystallography Open Database and relaxing it with the learned potential PET-OMat"}, "ground_state": {"method": "r²SCAN+rVV10", "program": "our DFT code", "energy_above_hull_meV_per_atom": 19, "magnetic_order": "none"}, "notes_on_the_results": {"notes": ["Part of Sn 5p lies far down, among the s bands, which pull its lower mark down to −11.1 eV, and can pull its centre too, which comes out at −4.16 eV, so neither is given as a value.", "Part of Ge 4p lies far down, among the s bands, which pull its lower mark down to −9.8 eV, so that isn't given as a value.", "The remaining notes are on the crystal's structure and ground state.", "In r²SCAN+rVV10, a gap as narrow as this crystal's is often half the real one, or less."]}, "run_times": {"this_property": ["Our DFT code, r²SCAN+rVV10 single point with density of states (8 atoms, 5×5×5 k-mesh, 9×9×9 k-mesh for the density of states): 21 s on 16 vCPUs (AMD EPYC)."]}}